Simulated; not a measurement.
{"formula": "TlBF4", "space_group": "Pnma", "property": "large polarons", "method": {"name": "r²SCAN, by Fröhlich's model and Feynman's solution of it, from the band masses, the Born charges and the vibrations at Γ", "program": "dft", "known_error": "In our tests on six simple semiconductors and halides, the electrons' coupling lay within 20% of the value that follows from measurements in five (listed by Devreese, arXiv:cond-mat/0004497) and was half of it in CuCl (whose measured phonon we took from memory), and holes, edges of d or f bands and compounds of Pb, Bi or Po weren't tested."}, "notes": ["Spin–orbit coupling is left out. Where an edge is made of the levels of Tl, other than s levels, it can change that carrier's mass severalfold, and the other values change with the mass.", "Masses are in electron masses, at the polar phonons' energy from each band edge, and α is the Fröhlich coupling. The model leaves out short-range forces, which can trap a carrier whatever its α.", "Here k is in the reciprocal vectors of the cell that is given.", "The remaining notes are on the crystal's structure and ground state.", "Without spin–orbit coupling, the gap in r²SCAN of a halide of Tl or Pb is typically about 10% too narrow.", "With spin–orbit coupling a gap in r²SCAN is usually too narrow, so it needn't be nearer the real one than the gap without."], "caution": "Some of these results are doubtful; see the notes after them.", "values": {"electron_frohlich_coupling": 7.64, "electron_polaron_binding_meV": null, "electron_polaron_mass_m_e": null, "hole_frohlich_coupling": 17.2, "hole_polaron_binding_meV": null, "hole_polaron_mass_m_e": null, "mean_longitudinal_polar_phonon_meV": 24}, "structure": {"cell": {"a": 9.136, "b": 5.56, "c": 7.265}, "sites": [["Tl", "4c", 0.1839, 0.25, 0.1653], ["B", "4c", 0.0655, 0.25, 0.6914], ["F", "4c", 0.1807, 0.25, 0.5641], ["F", "4c", 0.4305, 0.25, 0.8968], ["F", "8d", 0.0778, 0.0444, 0.8044]], "relaxed_in": "r²SCAN", "starting_structure": "a measured one from the Crystallography Open Database"}, "ground_state": {"method": "r²SCAN", "program": "dft", "energy_above_hull_meV_per_atom": 0, "magnetic_order": "none"}, "notes_on_the_results": {"notes": ["ε∞ is 2.30 and ε₀ is 9.13, and 1/ε∞ − 1/ε₀, as a mean over directions, is 0.326. The longitudinal polar modes that screen most lie between 11 and 138 meV. One mean stands for them only roughly.", "Electrons, at the zone-boundary point k = (0, 0.5, 0.5): the conductivity mass is 0.76, and α uses ⟨√m⟩² = 0.77, over 2 bands. Summed over the polar modes, α is 7.64, and with a mean phonon of 24 meV the length √(ħ/2mω) is 14.5 Å. The polaron is bound by 214 meV, and its mass is 20. The bands' mixing, which is left out, would make the polaron heavier. The polaron's binding and mass count as no value, since so strongly coupled a carrier may well trap itself and hop, which a large polaron's model doesn't describe.", "Holes, at Γ: the conductivity mass is 2.8, and α uses ⟨√m⟩² = 3.8. Summed over the polar modes, α is 17.21, and with a mean phonon of 23 meV the length √(ħ/2mω) is 6.6 Å. The polaron is bound by 798 meV, and its mass is 32000. With the band's anisotropy, the coupling is taken to add to the polaron's mass as α = 27.95 would in a round band. By direction and band, the masses run from about 1.1 to 33 or more, so one mass stands for them only roughly. The polaron's binding and mass count as no value, since so strongly coupled a carrier may well trap itself and hop, which a large polaron's model doesn't describe."]}, "run_times": {"this_property": ["r²SCAN DFPT Γ-point phonons, permittivity and Born charges with their ground state (24 atoms, 24 k-points, further k-points of its own for the field's response): 40 s on 16 vCPUs (AMD EPYC).", "r²SCAN single point with band energies, 2 runs (24 atoms, 24 k-points, bands at 56 k-points): 12 s each on 16 vCPUs (AMD EPYC).", "Together these used 17 vCPU-minutes."]}}